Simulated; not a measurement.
{"conductor": "TiSi2 (C54)", "space_group": "Fddd (70)", "shape": "a free-standing (010) film with both faces ending in Si that, as cut, lies 0.72 Å above the next layer, of Ti", "atoms_in_the_bare_cut's_repeat": "Ti6Si12", "cover_on_the_upper_face": "O", "nominal_thickness_nm_at_r²SCAN's_lattice": 1.24, "series": ["The (010) films of TiSi2 (C54) with both faces ending in Si that, as cut, lies 0.72 Å above the next layer, of Ti, with O on the upper face", "Covers on the 1.24 nm (010) film of TiSi2 (C54) with both faces ending in Si that, as cut, lies 0.72 Å above the next layer, of Ti"], "about": "The ballistic conductance counts the channels that are open along the current, with the atoms at rest. It's the most that this perfect periodic structure could pass, with ideal contacts, and isn't a resistivity: a real line conducts far less once it's longer than a mean free path, and roughness can scatter its surface's states most.", "method": "Plane-wave PAW DFT in VASP, in r²SCAN, PBEsol and RPBE, at 450 eV, with the datasets O, Si and Ti_pv, about 13 Å of vacuum and no dipole correction. The structure is r²SCAN's, and in PBEsol and RPBE it's scaled evenly to that method's own bulk volume, without being relaxed again. The self-consistent run, which gives the work function, has a Gaussian smearing of 0.06 eV, and k-points that span 60 Å or more. In its fixed potential we took the bands and their slopes at 240 k-points in r²SCAN. Our own script then continued each level linearly across its cell of that mesh, found the chemical potential at 300 K, and averaged the number of open channels over the electrons' energies. The bulk's values are calculated likewise, along the same direction. The nominal thickness is that of a layer that holds the conductor's atoms at the bulk's mean volume for an atom. The adsorption energy is over the bare film and half of a molecule of O2, at 0 K and with no zero-point energy, so a negative one binds. 1 fΩ m² is 10⁻¹⁵ Ω m², and one quantum is 77.5 µS.", "structure_found_by": "It's a flat cut through the crystal. It keeps r²SCAN's bulk lattice along its plane, in the shortest repeat. PBEsol relaxed all its atoms, both as cut and from a shaken start with no symmetry. The shaken one ended 0.040 eV lower, and r²SCAN then relaxed that. Longer repeats and other packings weren't searched, so it needn't be the lowest form, and a real film might reconstruct or break up. One O atom in each repeat was then set on the upper face at 6 places in turn, and the whole film was shaken and relaxed in PBEsol. Those ended up to 0.01 eV apart, and r²SCAN relaxed the lowest, in any symmetry that it nearly had and that cost it no energy. Other coverages, other orders and starts beneath the face weren't tried. The cover has one atom in each repeat of the bare film, or 4.9 per nm². It's perfectly ordered, so it changes the bands but scatters nothing. Its atoms lie 4.8 Å apart, in rows that are 4.3 Å apart and run at 0° to [100] and 61° to [10-1]. r²SCAN's relaxation has 0.1 eV of smearing, and k-points that span 40 Å or more. With those it also tried a start with parallel moments and one with mixed signs. No moment of 0.1 μB stayed that lowers the cell by 3 meV, so the final runs start with no spin.", "tests": "Our sums gave free electrons' exact conductance within 1% in one, two and three dimensions, but they can miscount at a node or a small gap, usually upwards, unless the mesh there is very fine. Several metals' bulk conductances are within about 1% of those that a second code, our DFT code, gave by another method, and CoSi's and CuAl2's within 3%. A finer mesh moved most tested bulks' by at most about 1%. In seven films, of Cu, Ru, Mo, NiAl, MoP, CoSi and NbAs, a cutoff of 600 eV, 5 Å more vacuum, denser k-points or a finer mesh for the bands moved r²SCAN's conductance by at most 1.1%, its excess energy by 0.4% and its work function by 0.03 eV (0.7%). ", "lab_check": "The conductance hasn't been checked against measurements. The work functions missed our check, on 24 clean faces of ten elements, in films of 1.5 nm or more, against Derry, Kern and Worth's recommended values (as arXiv:1902.07811 quotes them). On average r²SCAN's were 0.28 eV (5.9%) off, PBEsol's 0.20 eV (4.2%) and RPBE's 0.41 eV (8.7%), mostly too low, where our mark was 5%. Their changes between faces were 38 to 43% off, against a mark of 35%, though about 89% had the right sign.", "results": {"r²SCAN": {"ballistic_conductance_along": {"[100]": {"in_quanta_of_2e2_over_h_per_nm_of_width": 8.38, "per_area_of_the_cross_section_per_fOhm_m2": 0.526, "the_bulk's_per_fOhm_m2": 0.669, "over_the_bulk's": 0.786, "over_the_bare_film's": 0.909, "quanta_with_the_chemical_potential_shifted_by_eV": {"-0.2": 8.55, "-0.1": 8.78, "+0.1": 7.86, "+0.2": 7.08}, "conductivity_over_the_bulk's_if_all_states_had_one_lifetime": 0.563}, "[10-1]": {"in_quanta_of_2e2_over_h_per_nm_of_width": 6.65, "per_area_of_the_cross_section_per_fOhm_m2": 0.417, "the_bulk's_per_fOhm_m2": 0.583, "over_the_bulk's": 0.716, "over_the_bare_film's": 0.904, "quanta_with_the_chemical_potential_shifted_by_eV": {"-0.2": 6.94, "-0.1": 7.22, "+0.1": 6.14, "+0.2": 5.73}, "conductivity_over_the_bulk's_if_all_states_had_one_lifetime": 0.501}}, "density_of_states_at_the_chemical_potential_per_eV_and_atom_of_the_conductor": 0.376, "the_bulk's_density_of_states": 0.356, "mean_of_the_two_faces'_work_functions_eV": 4.99, "adsorption_energy_eV_per_atom": -4.13}, "PBEsol": {"lengths_scaled_by": 0.9958, "ballistic_conductance_along": {"[100]": {"in_quanta_of_2e2_over_h_per_nm_of_width": 8.39, "per_area_of_the_cross_section_per_fOhm_m2": 0.528, "the_bulk's_per_fOhm_m2": 0.672, "over_the_bulk's": 0.786, "over_the_bare_film's": 0.895, "quanta_with_the_chemical_potential_shifted_by_eV": {"-0.2": 8.45, "-0.1": 8.9, "+0.1": 7.8, "+0.2": 6.86}, "conductivity_over_the_bulk's_if_all_states_had_one_lifetime": 0.55}, "[10-1]": {"in_quanta_of_2e2_over_h_per_nm_of_width": 6.58, "per_area_of_the_cross_section_per_fOhm_m2": 0.414, "the_bulk's_per_fOhm_m2": 0.586, "over_the_bulk's": 0.708, "over_the_bare_film's": 0.899, "quanta_with_the_chemical_potential_shifted_by_eV": {"-0.2": 6.8, "-0.1": 7.21, "+0.1": 6.02, "+0.2": 5.6}, "conductivity_over_the_bulk's_if_all_states_had_one_lifetime": 0.481}}, "density_of_states_at_the_chemical_potential_per_eV_and_atom_of_the_conductor": 0.413, "the_bulk's_density_of_states": 0.38, "mean_of_the_two_faces'_work_functions_eV": 4.95, "adsorption_energy_eV_per_atom": -4.05}, "RPBE": {"lengths_scaled_by": 1.0101, "ballistic_conductance_along": {"[100]": {"in_quanta_of_2e2_over_h_per_nm_of_width": 8.35, "per_area_of_the_cross_section_per_fOhm_m2": 0.519, "the_bulk's_per_fOhm_m2": 0.661, "over_the_bulk's": 0.784, "over_the_bare_film's": 0.905, "quanta_with_the_chemical_potential_shifted_by_eV": {"-0.2": 8.58, "-0.1": 8.83, "+0.1": 7.75, "+0.2": 6.75}, "conductivity_over_the_bulk's_if_all_states_had_one_lifetime": 0.557}, "[10-1]": {"in_quanta_of_2e2_over_h_per_nm_of_width": 6.64, "per_area_of_the_cross_section_per_fOhm_m2": 0.412, "the_bulk's_per_fOhm_m2": 0.576, "over_the_bulk's": 0.716, "over_the_bare_film's": 0.903, "quanta_with_the_chemical_potential_shifted_by_eV": {"-0.2": 6.83, "-0.1": 7.21, "+0.1": 6.03, "+0.2": 5.54}, "conductivity_over_the_bulk's_if_all_states_had_one_lifetime": 0.494}}, "density_of_states_at_the_chemical_potential_per_eV_and_atom_of_the_conductor": 0.423, "the_bulk's_density_of_states": 0.397, "mean_of_the_two_faces'_work_functions_eV": 4.81, "adsorption_energy_eV_per_atom": -3.71}}, "agreement_on_the_conductance_per_area": {"[100]": {"range_across_methods_as_percent_of_their_mean": 2, "it_is": "below the bulk's in every method"}, "[10-1]": {"range_across_methods_as_percent_of_their_mean": 1, "it_is": "below the bulk's in every method"}}, "inside_the_film": {"about": "In r²SCAN. The shares of the conductance along [100] weigh each state by its projections on the atoms' spheres, which favour d orbitals.", "layers": 18, "spacings_of_the_top_layers_in_the_bulk_and_here_A": [[0.72, 0.597], [0.72, 0.816], [0.617, 0.593]], "the_cover": {"atoms_per_nm2": 4.9, "height_over_the_conductor's_highest_atom_A": 0.8, "bonds_within_1.25_times_its_shortest_A": {"Si": [1.66], "Ti": [1.86]}, "percent_of_the_conductance": 1.5}, "percent_of_the_conductance_by_layer_from_the_top": [["Si", 1.5], ["Ti", 11.9], ["Si", 0.9], ["Si", 1.7], ["Ti", 13.1], ["Si", 1.4], ["Si", 1.2], ["Ti", 10.7], ["Si", 1.2], ["Si", 1.4], ["Ti", 12.5], ["Si", 1.5], ["Si", 1.3], ["Ti", 12.8], ["Si", 1.5], ["Si", 1.8], ["Ti", 19.1], ["Si", 2.9]]}, "structure_in_r²SCAN": {"repeat_A": [[4.7813, 0.0, 0.0], [2.3906, 4.2622, 0.0]], "currents'_directions": {"[100]": [1.0, 0.0, 0.0], "[10-1]": [0.489, 0.872, 0.0]}, "atoms_A": [["Si", 0.355, 4.001, 7.666], ["Ti", -1.244, 2.139, 8.266], ["Si", 2.456, 4.347, 8.937], ["Si", 1.142, 2.242, 9.417], ["Ti", -0.026, 4.377, 10.295], ["Si", -1.196, 2.224, 11.006], ["Si", 2.378, 4.361, 11.594], ["Ti", 1.179, 2.236, 12.278], ["Si", -0.013, 4.368, 13.054], ["Si", -1.213, 2.24, 13.668], ["Ti", 2.375, 4.369, 14.42], ["Si", 1.164, 2.248, 15.142], ["Si", -0.008, 4.385, 15.699], ["Ti", -1.218, 2.275, 16.428], ["Si", 2.345, 4.387, 17.182], ["Si", 1.244, 2.238, 17.775], ["Ti", -0.077, 4.337, 18.591], ["Si", -0.696, 1.864, 19.188], ["O", 1.624, -0.941, 19.989]]}, "run_times": ["r²SCAN relaxation of a bulk crystal, in VASP, 2 runs (6 atoms): 101 to 345 s each on 16 vCPUs (AMD EPYC).", "r²SCAN bands of a bulk crystal, in VASP (6 atoms): 865 s on 32 vCPUs (AMD EPYC).", "PBEsol relaxation of a bulk crystal, in VASP, 2 runs (6 atoms): 52 to 232 s each on 16 vCPUs (AMD EPYC).", "PBEsol bands of a bulk crystal, in VASP (6 atoms): 338 s on 32 vCPUs (Intel Xeon).", "RPBE relaxation of a bulk crystal, in VASP, 2 runs (6 atoms): 48 to 154 s each on 16 vCPUs (AMD EPYC).", "RPBE bands of a bulk crystal, in VASP (6 atoms): 447 s on 32 vCPUs (AMD EPYC).", "PBEsol relaxation of a film, in VASP, 9 runs (18 to 19 atoms): 308 to 3,511 s each on 16 vCPUs (AMD EPYC, Intel Xeon).", "r²SCAN relaxation of a film, in VASP, 2 runs (18 to 19 atoms): 3,838 to 5,817 s each on 16 vCPUs (AMD EPYC).", "r²SCAN single point of a film, in VASP, 5 runs (18 to 19 atoms): 1,397 to 5,302 s each on 16 vCPUs (AMD EPYC, Intel Xeon).", "r²SCAN bands of a film, in VASP, 2 runs (18 to 19 atoms): 5,112 to 6,101 s each on 16 vCPUs (AMD EPYC, Intel Xeon).", "r²SCAN single point of a bulk crystal, in VASP (6 atoms): 340 s on 16 vCPUs (Intel Xeon).", "PBEsol bands of a film, in VASP, 2 runs (18 to 19 atoms): 1,753 to 2,952 s each on 16 vCPUs (Intel Xeon).", "PBEsol single point of a bulk crystal, in VASP (6 atoms): 124 s on 16 vCPUs (AMD EPYC).", "RPBE bands of a film, in VASP, 2 runs (18 to 19 atoms): 2,671 to 2,739 s each on 16 vCPUs (AMD EPYC, Intel Xeon).", "RPBE single point of a bulk crystal, in VASP (6 atoms): 113 s on 16 vCPUs (AMD EPYC).", "PBEsol relaxation of a film, in VASP, which ended unfinished, 4 runs (19 atoms): 3,990 to 6,427 s each on 16 vCPUs (AMD EPYC, Intel Xeon).", "r²SCAN relaxation of a molecule, in VASP, 2 runs (2 atoms): 24 to 63 s each on 16 vCPUs (AMD EPYC).", "r²SCAN single point of a molecule, in VASP (2 atoms): 34 s on 16 vCPUs (AMD EPYC).", "PBEsol single point of a film, in VASP (18 atoms): 768 s on 16 vCPUs (Intel Xeon).", "PBEsol relaxation of a molecule, in VASP, 2 runs (2 atoms): 14 to 30 s each on 16 vCPUs (AMD EPYC).", "PBEsol single point of a molecule, in VASP (2 atoms): 14 s on 16 vCPUs (AMD EPYC).", "RPBE single point of a film, in VASP (18 atoms): 1,046 s on 16 vCPUs (Intel Xeon).", "RPBE relaxation of a molecule, in VASP, 2 runs (2 atoms): 17 to 28 s each on 16 vCPUs (AMD EPYC).", "RPBE single point of a molecule, in VASP (2 atoms): 13 s on 16 vCPUs (AMD EPYC)."]}